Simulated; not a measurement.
{"formula": "CrTiF6", "space_group": "P-1", "property": "magnetic ground state among collinear orders", "method": {"name": "r²SCAN+U (U = 1 eV on Cr and 1.4 eV on Ti)", "program": "dft", "known_error": "On oxides and halides with a U in our tests, it told rightly whether a magnet has a net moment or is an antiferromagnet in 158 of 184, missed measured ordered moments by 0.3 μB on average, and gave an order to 10 of 11 that really have none. Its competing phases and elements may have used one too. Put on one zero, their energies agreed within 0.13 meV per atom in nine of ten, but about one magnetic run in fifty ended in another state."}, "notes": ["The moments are spins alone, and a site's is that within a sphere whose radius is about 0.4 of its atom's shortest bond.", "In our tests on five chlorides and bromides, the gap in r²SCAN with a U was up to 1.5 eV too narrow. We have tested no fluoride, whose gap may be several eV too narrow.", "With a U, an order of the d orbitals can distort a crystal far more than it really does."], "caution": "Some of these results are doubtful; see the notes after them.", "values": {"magnetic_order": "antiferromagnetic", "kind_of_order_is_decided_in_this_method": true, "net_moment_μB_per_formula_unit": 0.0, "site_moments_μB": {"Cr": [2.43, -2.43], "Ti": [0.71, -0.71]}, "list_of_orders": [{"order": "the ground state's order (spins opposed in none of the Cr–Ti pairs at 3.69 Å, all at 3.71 Å, all of the Cr–Cr pairs at 4.99 Å and none at 5.04 Å)", "energy_meV_per_magnetic_atom": -1.7}, {"order": "parallel spins", "energy_meV_per_magnetic_atom": 0}, {"order": "spins opposed in half of the Cr–Ti pairs at 3.69 Å, all at 3.71 Å, none of the Cr–Cr pairs at 4.99 Å and all at 5.04 Å", "energy_meV_per_magnetic_atom": 1.6}, {"order": "Cr opposed to Ti (spins opposed in all of the Cr–Ti pairs at 3.69 Å, all at 3.71 Å, none of the Cr–Cr pairs at 4.99 Å and none at 5.04 Å)", "energy_meV_per_magnetic_atom": 10.8}]}, "structure": {"cell": {"a": 4.994, "b": 5.044, "c": 5.373, "alpha": 90.02, "beta": 117.6, "gamma": 119.23}, "sites": [["Cr", "1a", 0, 0, 0], ["Ti", "1g", 0, 0.5, 0.5], ["F", "2i", 0.1145, 0.873, 0.7461], ["F", "2i", 0.125, 0.7521, 0.241], ["F", "2i", 0.4903, 0.3572, 0.2376]], "relaxed_in": "r²SCAN+U (U = 1 eV on Cr and 1.4 eV on Ti)", "starting_structure": "a calculated one from the Open Quantum Materials Database"}, "ground_state": {"method": "r²SCAN+U", "program": "dft", "energy_above_hull_meV_per_atom": 0}, "notes_on_the_results": {"notes": ["By their coarse meshes of k-points, the list's energies can be several meV off.", "The crystal's relaxation began in space group R-3 with 8 atoms in the primitive cell, and didn't keep that symmetry.", "Spins are parallel out to 3.68 Å, and opposed in all of the Cr–Ti pairs at 3.71 Å and in all of the Cr–Cr pairs at 4.99 Å. The spins form alternating (100) layers, 3.7 Å apart. The pairs that F bridges at over 140° are Cr–F–Ti at 3.68 Å (142 to 143°), all parallel; and Cr–F–Ti at 3.71 Å (146°), all opposed.", "This is the lowest state found from 13 collinear starts. The list's distances and energies, per Cr or Ti atom, are from rougher runs with fewer k-points, on the structure relaxed from parallel spins. With the two compared states relaxed and with the full k-points, this state lies 1.8 meV per Cr or Ti atom below parallel spins. The list leaves out further states, from +2.6 up.", "The electrons with a U may settle in several states, and this is the lowest that a search found in this cell. The orbitals with a U have less symmetry than the starting structure, and the atoms were free to follow. A run that starts from free atoms' orbitals, with high parallel spins, ends instead in a metal. Before DFT's relaxation, which may have begun from a structure that a learned potential had relaxed, that lies 18 meV per atom above the lowest state that a search of the orbitals finds."]}}